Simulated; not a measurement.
{"formula": "BaMnP2S8", "space_group": "P-3", "property": "electric field gradients and quadrupole couplings", "method": {"name": "r²SCAN", "program": "dft", "known_error": "In our tests on 74 crystals, none a known magnet or with a U, 83 quadrupole couplings lay typically 10% from the measured ones, but small ones can be far off, and in four salts with nearly degenerate d orbitals Fe's Mössbauer splittings were mostly 1.6 to 3 times too large."}, "notes": ["The gradients are for atoms at rest. Vzz is the tensor's principal value of largest size. A coupling is the size of eQVzz/h, for the isotope's tabulated quadrupole moment Q (Stone, IAEA, INDC(NDS)-0833, 2021). A site's number counts its element's sites in the structure's order.", "The gradients are those of the magnetic state, whose order, uneven filling of the orbitals or slight distortion can give a site a gradient or an asymmetry that the structure's symmetry forbids. Where it makes a site's atoms differ, the largest is given. An NQR line leaves out the hyperfine field of that order, which would split it.", "The remaining notes are on the crystal's structure and ground state.", "r²SCAN can choose the wrong magnetic order, or give one to a crystal that really has none."], "caution": "The crystal's structure or ground state is in some doubt; see the notes after the results.", "structure": {"cell": {"a": 5.882, "c": 8.662}, "sites": [["Ba", "1a", 0, 0, 0], ["Mn", "1b", 0, 0, 0.5], ["P", "2d", "1/3", "2/3", 0.2726], ["S", "2d", "1/3", "2/3", 0.0418], ["S", "6g", 0.0026, 0.3217, 0.6657]], "relaxed_in": "r²SCAN", "starting_structure": "a calculated one from the Alexandria database"}, "values": {"sites": {"Ba": {"Vzz_1e21_V_per_m2": 1.63, "asymmetry": 0.0, "isotope": "137Ba", "quadrupole_coupling_size_MHz": 9.32, "highest_NQR_line_MHz": 4.66}, "Mn": {"Vzz_1e21_V_per_m2": -0.72, "asymmetry": 0.0, "Vzz_axis": "along c", "isotope": "55Mn", "quadrupole_coupling_size_MHz": 5.76, "highest_NQR_line_MHz": 1.73}, "P": {"Vzz_1e21_V_per_m2": -1.93, "asymmetry": 0.0}, "S1": {"Vzz_1e21_V_per_m2": 18.0, "asymmetry": 0.0, "isotope": "33S", "quadrupole_coupling_size_MHz": 30.2, "highest_NQR_line_MHz": 15.1}, "S2": {"Vzz_1e21_V_per_m2": 17.4, "asymmetry": 0.72, "isotope": "33S", "quadrupole_coupling_size_MHz": 29.3, "highest_NQR_line_MHz": 15.8}}}, "ground_state": {"method": "r²SCAN", "program": "dft", "energy_above_hull_meV_per_atom": 98, "magnetic_order": "ferromagnetic", "kind_of_order_is_decided_in_this_method": false}, "notes_on_the_results": {"notes": ["By Löwdin's projections, Mn's d orbitals hold 5.40 electrons, and dxy + dx²−y² − (dxz + dyz)/2 − dz² is −0.01, with z along the axis of Vzz. These counts move charge from anions to cations, so they compare only between sites with like neighbours, and to about 0.03 electron. A positive imbalance makes Vzz more positive, but uneven p orbitals, which aren't counted, often outweigh it.", "The remaining notes are on the crystal's structure and ground state.", "The magnetic order is undecided, since the lowest states are too close to rank with confidence.", "The gap depends on the order: in r²SCAN and on the same k-points, another state, with opposed spins and no net moment, has a gap that is 0.06 eV wider.", "Without a U, the gap in r²SCAN of a compound with moments on an open d shell can be several times too narrow."]}, "run_times": {"this_property": ["r²SCAN single point with electric field gradients (12 atoms, 192 k-points, spin-polarised): 21 s on 16 vCPUs (AMD EPYC).", "r²SCAN single point (12 atoms, 192 k-points, spin-polarised): 19 s on 16 vCPUs (AMD EPYC).", "Together these used 11 vCPU-minutes."]}}